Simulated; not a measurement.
{"formula": "CaMg2Bi2", "space_group": "P-3m1", "property": "surface energy and band edges", "of": {"face": "(1 0 -1 1)", "termination": "Mg, with Bi at 0.73 Å beneath it as cut"}, "method": {"name": "r²SCAN+rVV10 on a slab, with HSE06 for the band edges that are marked so", "program": "dft", "known_error": "In our tests on ten faces, ionisation energies were on average 0.4 eV off in HSE06 and 0.8 in r²SCAN, and up to 1.1 and 1.7 too low (MgO), and seven faces' affinities 0.3 and 0.4 eV off on average, and up to 0.9 and 1.2; the surface energy is untested."}, "notes": ["The cut breaks 4.9 Ca–Bi (3.30 Å), 4.9 Mg–Bi (2.91 Å) and 2.4 Mg–Mg (3.37 Å) bonds per nm², for the two new faces together.", "The Mg–Mg pairs were taken for bonds by their distances alone. Here those atoms are at most weakly bonded to each other, so those pairs are better read as contacts.", "The slab is bare and stoichiometric. A learned potential (PET-OMat) chose its cut and starting positions, from which r²SCAN+rVV10 relaxed it, with its middle held. A reconstruction may have been missed.", "The remaining notes are on the crystal's structure and ground state.", "The ground state's two gaps alone don't show whether spin–orbit coupling has inverted the bands.", "Without spin–orbit coupling, the gap in r²SCAN+rVV10 of a compound of Pb, Bi or Po can be far wider than the real one, as it is in PbTe and Bi₂Te₃.", "With spin–orbit coupling a gap in r²SCAN+rVV10 is usually too narrow, unless the bands are inverted, so it needn't be nearer the real one than the gap without."], "caution": "Some of these results are doubtful; see the notes after them.", "values": {"surface_energy_J_per_m2": 0.52, "ionisation_energy_eV": 3.74, "electron_affinity_eV": 2.69, "ionisation_energy_hse06_eV": 3.77, "electron_affinity_hse06_eV": 2.66, "gap_at_face_eV": 1.05, "tensile_surface_stress_averaged_over_directions_N_per_m": 0.4, "outer_atoms_move_out_from_slab_middle_A": {"Mg": -0.36}}, "structure": {"cell": {"a": 4.735, "c": 7.652}, "sites": [["Ca", "1a", 0, 0, 0], ["Mg", "2d", "1/3", "2/3", 0.3715], ["Bi", "2d", "1/3", "2/3", 0.7591]], "relaxed_in": "r²SCAN+rVV10", "starting_structure": "a measured one from the Crystallography Open Database", "slab": {"atoms": 30, "thickness_A": 21.7, "surface_cell": {"a": 4.74, "b": 9.0, "gamma": 74.7}}}, "ground_state": {"method": "r²SCAN+rVV10", "program": "dft", "energy_above_hull_meV_per_atom": 0, "magnetic_order": "none"}, "notes_on_the_results": {"notes": ["The values leave out spin–orbit coupling, which takes the crystal's gap from 1.05 to 0.47 eV, and can move both band edges. If it inverts the bands, the real face may have states that cross the gap."]}, "run_times": {"this_property": ["The learned potential PET-OMat, first guess at the structure, which DFT may not use (5 atoms): 7 s on 4 vCPUs (Intel Xeon).", "The learned potential PET-OMat, screening and relaxations of candidate slabs, 3 runs (at most 128 atoms): from 22 s (1 face) to 2.4 min (12 faces) on 16 vCPUs (Intel Xeon), summing to 3.4 min.", "r²SCAN+rVV10 relaxation in a fixed cell, 7 runs (cell with vacuum): from 9 s (15 atoms, 16 k-points, 2 steps) to 49 s (60 atoms, 9 k-points, 5 steps) on 16 vCPUs, summing to 2.9 min.", "r²SCAN+rVV10 relaxation in a fixed cell (10 atoms, 16 k-points, cell with vacuum, 4 steps): 12 s on 4 vCPUs (AMD EPYC).", "r²SCAN+rVV10 single point, 7 runs (cell with vacuum): from 10 s (20 atoms, 15 k-points) to 45 s (60 atoms, 12 k-points) on 16 vCPUs (AMD EPYC), summing to 2.8 min.", "r²SCAN+rVV10 single point, 9 runs: from 5 s (5 atoms, 100 k-points) to 25 s (20 atoms, 8 k-points, cell with vacuum) on 4 vCPUs (AMD EPYC), summing to 1.9 min.", "r²SCAN+rVV10 single point with band energies, 4 runs (cell with vacuum): from 8 s (15 atoms, 25 k-points, bands at 12 k-points) to 91 s (60 atoms, 12 k-points, bands at 14 k-points) on 16 vCPUs (AMD EPYC), summing to 3.1 min.", "r²SCAN+rVV10 single point with band energies, 2 runs (5 atoms, bands at 1 k-point): 6 s (75 k-points) and 7 s (144 k-points) on 4 vCPUs (AMD EPYC).", "HSE06 single point (5 atoms, 144 k-points): 15 s on 16 vCPUs (Intel Xeon).", "HSE06 single point, 4 runs (cell with vacuum): from 30 s (10 atoms, 9 k-points) to 22 min (40 atoms, 6 k-points) on 16 vCPUs (AMD EPYC), summing to 35 min.", "Together these used 13 vCPU-hours.", "These runs were for 4 cuts of its faces together."]}}